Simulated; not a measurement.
{"formula": "Ba2CuMn(P2O7)2", "space_group": "P1", "property": "magnetic ordering temperature, exchange couplings and magnons", "method": {"name": "r²SCAN+U (U = 1.7 eV on Mn) fit to collinear orders' energies, with a classical Monte Carlo", "program": "The DFT code and UppASD 6.0.2", "known_error": "On oxides and fluorides with a U it was mostly too low, and came within a quarter of the measured ordering temperature for 7 of 9 in our first test but only 1 of 11 in a second, where it gave 0.1 to 2 times the measured one, and it was far too high for a ferromagnetic iodide."}, "notes": ["The couplings are from the energies of collinear orders, with the relaxed crystal held. 22 runs were made, in cells of up to 44 atoms. The k-meshes have 36 to 72 points.", "The magnons are from linear spin-wave theory without anisotropy.", "This fit gave KCuF₃ five times its measured temperature, so with spins on Cu its temperatures may be far too high.", "The Curie–Weiss temperature is much rougher than an ordering temperature, and can have the wrong sign where couplings compete.", "A coupling's neighbours are the number of such pairs that an atom of its first site has, on average.", "With a U the couplings and magnons may still be too strong. Classical spins order too low, which can hide that in the temperature.", "The remaining notes are on the crystal's structure and ground state.", "r²SCAN binds monovalent Cu in oxides too weakly against divalent Cu and the metal, by about 0.1 eV for each Cu atom in our test against measurement. So it makes Cu₂O unstable against CuO and Cu, though the real one is stable.", "r²SCAN+U can choose the wrong magnetic order, or give one to a crystal that really has none."], "caution": "Some of these results are doubtful; see the notes after them.", "values": {"neel_temperature_K": 11, "mean_field_temperature_K": 54, "curie_weiss_temperature_K": -17, "model_keeps_the_order": true, "magnon_bandwidth_meV": 32, "fastest_magnon_speed_km_per_s": 2.7, "slowest_magnon_speed_km_per_s": 0.17, "mean_spins_with_what_they_induce_μB": {"Cu": 1.0, "Mn": 5.0}, "chief_couplings": [{"pair": "Cu–Mn", "distance_Å": 3.32, "neighbours": 1, "spins": "opposed", "J_meV": -2.92}, {"pair": "Cu–Mn", "distance_Å": 4.33, "neighbours": 1, "spins": "parallel", "J_meV": 0.06}, {"pair": "Cu–Mn", "distance_Å": 5.85, "neighbours": 1, "spins": "parallel", "J_meV": -0.13}, {"pair": "Cu–Mn", "distance_Å": 5.99, "neighbours": 1, "spins": "opposed", "J_meV": -0.15}, {"pair": "Cu–Mn", "distance_Å": 6.94, "neighbours": 1, "spins": "opposed", "J_meV": -0.19}, {"pair": "Cu–Cu", "distance_Å": 5.32, "neighbours": 2, "spins": "opposed", "J_meV": -6.5}, {"pair": "Mn–Mn", "distance_Å": 5.32, "neighbours": 2, "spins": "opposed", "J_meV": -1.35}]}, "structure": {"cell": {"a": 5.322, "b": 7.369, "c": 7.601, "alpha": 102.76, "beta": 91.21, "gamma": 94.46}, "sites": [["Ba", "1a", 0, 0, 0], ["Ba", "1a", 0.4129, 0.5505, 0.8628], ["Cu", "1a", 0.0173, 0.1288, 0.5338], ["Mn", "1a", 0.4035, 0.3915, 0.3358], ["P", "1a", 0.4991, 0.9597, 0.3369], ["P", "1a", 0.5107, 0.0409, 0.7167], ["P", "1a", 0.9115, 0.5079, 0.1422], ["P", "1a", 0.927, 0.5928, 0.535], ["O", "1a", 0.1151, 0.4438, 0.5311], ["O", "1a", 0.1333, 0.3852, 0.1252], ["O", "1a", 0.2867, 0.1626, 0.7245], ["O", "1a", 0.2964, 0.1042, 0.3477], ["O", "1a", 0.4395, 0.7936, 0.1873], ["O", "1a", 0.4827, 0.894, 0.5247], ["O", "1a", 0.5008, 0.9324, 0.863], ["O", "1a", 0.6582, 0.5093, 0.5462], ["O", "1a", 0.6612, 0.3898, 0.1302], ["O", "1a", 0.7632, 0.0598, 0.3359], ["O", "1a", 0.7642, 0.1561, 0.721], ["O", "1a", 0.9219, 0.6285, 0.0049], ["O", "1a", 0.9416, 0.6474, 0.3389], ["O", "1a", 0.9991, 0.7686, 0.6731]], "relaxed_in": "r²SCAN+U (U = 1.7 eV on Mn)", "starting_structure": "a calculated one from the Materials Project"}, "ground_state": {"method": "r²SCAN+U", "program": "dft", "energy_above_hull_meV_per_atom": 5, "magnetic_order": "antiferromagnetic"}, "notes_on_the_results": {"notes": ["They are fitted to E = −Σ J e·e over pairs of unit vectors, so a positive J favours parallel spins. There are 10 couplings, out to 7.4 Å, which take in those of longer bonds. Of the couplings, 3 are too small to tell from none, and taken as none. The fit misses the energies by 0.01 meV per spin, where those energies span 11 meV per spin.", "All of one atom's couplings add up to: Cu +16.2, Mn +5.88 meV. In such a sum each counts as positive where it favours this order. In the model, parallel spins lie 11 meV per spin above this order, with the structure held.", "In the model this order is stable against every small turn, so no spiral, canting or other order lies lower.", "In one direction its order has next to no stiffness, since its layers or chains are hardly coupled or since couplings cancel, and a lone layer or chain of such spins never quite orders. So the Monte Carlo's figure is only an estimate: the temperature at which the order spreads across the finite sample that was simulated, or across one of its layers. Whether and where the real crystal orders would depend on its anisotropy and on quantum fluctuations, which are left out.", "With the same couplings, quantum spins that all had one S would have mean-field and Curie–Weiss temperatures (S + 1)/S times as large as these classical ones. But the model's moments differ in size, and if the real spins do too, no such factor holds.", "The remaining notes are on the crystal's structure and ground state.", "The crystal has moments on Cu, which has no U, and in our tests on such compounds the gap in r²SCAN+U was typically a third of HSE06's."]}, "run_times": {"this_property": ["r²SCAN+U single point, 22 runs (spin-polarised): from 27 s (22 atoms, 72 k-points) to 76 s (44 atoms, 36 k-points) on 16 vCPUs (AMD EPYC), summing to 23 min.", "UppASD, classical Heisenberg Monte Carlo temperature scan with the model's ground state and spin waves (4 spins and 14 couplings per cell, supercells of some thousands of spins): 41 s on 16 vCPUs (AMD EPYC).", "Together these used 6.2 vCPU-hours."]}}